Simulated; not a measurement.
{"material": "amorphous Ta₅₀Ti₃₀Pb₂₀ oxide", "nominal_atomic_percent": {"O": 67.21, "Pb": 6.56, "Ta": 16.39, "Ti": 9.84}, "how_its_cells_were_made": "The learned potential PET-MAD-S 1.6 cooled 6 melts of about 98 atoms (starting temperature 4000 to 4400 K) at 87 to 97 K/ps, with its pressure corrected to DFT's, to 45% of their starting temperature, and then to 300 K in a few ps. VASP, in r²SCAN+rVV10 without spin, then relaxed each glass's atoms and volume at 0 K. Springs kept the hot anions from pairing. So fast a quench leaves more disorder than a real glass has, and the composition may really crystallise or unmix.", "cell": "Number 6 of 6. One cell's values scatter about the glass's.", "atoms_in_the_cell": {"O": 65, "Pb": 7, "Ta": 16, "Ti": 9}, "structure": {"method": "A learned potential's quench, last relaxed in r²SCAN+rVV10 by our DFT code.", "cubic_cell_side_angstrom": 11.175, "positions_angstrom": {"O": [[0.3, 6.16, 10.48], [0.33, 9.49, 9.07], [10.81, 7.96, 6.89], [2.78, 10.24, 4.51], [6.49, 3.74, 3.31], [2.73, 1.22, 6.23], [9.05, 10.19, 6.05], [10.1, 1.22, 10.94], [8.62, 3.66, 0.21], [1.84, 4.92, 2.55], [4.67, 8.23, 5.42], [8.86, 8.88, 2.28], [1.51, 6.12, 6.12], [5.69, 7.37, 10.71], [5.05, 2.28, 4.55], [3.83, 2.73, 9.48], [6.64, 9.23, 3.99], [8.7, 6.32, 10.75], [3.64, 9.42, 11.14], [0.34, 10.66, 6.12], [8.64, 8.77, 8.34], [10.94, 6.05, 3.84], [4.12, 4.0, 2.35], [5.01, 0.35, 10.15], [2.27, 4.18, 0.15], [8.41, 5.92, 2.51], [9.48, 1.93, 2.01], [5.6, 1.32, 7.68], [8.45, 0.1, 3.74], [5.16, 6.63, 2.18], [6.45, 2.32, 1.03], [2.82, 6.97, 1.25], [2.12, 4.1, 8.28], [1.42, 1.95, 0.47], [0.04, 3.61, 9.74], [0.45, 10.66, 0.56], [4.07, 9.18, 2.59], [5.72, 9.06, 8.7], [5.0, 11.01, 5.64], [9.98, 0.2, 8.52], [8.96, 4.42, 8.71], [0.86, 2.43, 2.8], [3.44, 8.1, 9.04], [9.32, 7.65, 4.75], [4.48, 3.52, 6.54], [11.12, 11.09, 3.19], [1.33, 1.19, 9.2], [3.11, 10.59, 8.03], [4.4, 5.46, 4.63], [7.5, 1.66, 9.78], [4.1, 6.13, 7.3], [10.03, 5.09, 6.28], [4.36, 5.5, 9.69], [6.3, 9.12, 1.29], [7.03, 4.46, 6.09], [7.93, 0.03, 0.9], [6.77, 6.46, 8.15], [5.85, 0.29, 2.87], [10.77, 4.74, 1.19], [0.02, 7.46, 1.71], [6.05, 3.8, 8.7], [2.36, 8.56, 6.53], [10.0, 1.89, 5.26], [2.65, 7.18, 3.96], [3.6, 1.67, 1.98]], "Pb": [[6.76, 5.0, 1.11], [7.96, 8.48, 10.52], [1.29, 7.28, 8.53], [10.56, 3.16, 7.34], [1.6, 9.28, 2.23], [7.48, 8.32, 6.02], [9.86, 3.83, 3.36]], "Ta": [[2.22, 10.48, 6.26], [9.62, 7.2, 2.92], [11.1, 1.1, 1.57], [7.48, 10.24, 2.44], [5.38, 2.11, 2.55], [4.22, 9.99, 9.38], [4.01, 4.3, 8.23], [1.8, 2.92, 9.86], [4.79, 9.68, 4.31], [10.0, 0.16, 4.77], [5.03, 7.1, 8.87], [9.83, 4.87, 10.56], [4.68, 8.19, 1.04], [10.09, 9.62, 7.64], [2.34, 3.14, 1.8], [3.53, 5.88, 2.88]], "Ti": [[0.06, 0.04, 9.86], [5.74, 1.84, 9.34], [4.49, 1.52, 6.19], [8.28, 1.76, 0.23], [7.36, 4.77, 7.88], [3.08, 6.99, 5.76], [5.64, 4.1, 4.94], [0.96, 6.02, 0.98], [10.86, 6.48, 5.65]]}}, "density": {"method": "The volume that VASP's r²SCAN+rVV10 gave after the learned potential's quench.", "known_error": "It was 4% from the measured density (root mean square) in 45 oxide glasses and dense films.", "g_per_cm3": 6.92}, "thermal_conductivity": {"method": "Calculated by the harmonic theory of Allen and Feldman, in r²SCAN+rVV10 without spin, by our plane-wave PAW DFT code. That relaxed the cell's atoms again at its volume, to 0.003 eV/Å, and found its force constants by perturbation theory, at 500 eV and Γ. They were interpolated to 4×4×4 wavevectors, with the long-ranged forces of the Born charges. A mode's diffusivity sums its couplings to the others by the heat flux, and we gave that sum's delta function a Gaussian's standard deviation of 1.1 meV, which is four spacings of the lower half of the modes. The modes have Bose–Einstein statistics, and the structure is frozen at every temperature. Anharmonicity, the long free paths of sound waves, any electrons' heat and a film's interfaces are left out.", "known_error": "It usually reads low, and it failed its check on films. For about 55 bulk oxide glasses at room temperature, it gave a median 0.8 of the measured value, and 0.65 to 1.1 for eight in ten. About a quarter of those were measured as diffusivities, which we multiplied by our own heat capacities. For 19 oxide and nitride films the median was 0.8 too, but that range was 0.5 to 1.6, and it predicted the changes between one laboratory's films no better than assuming none. In–Zn and In–Ga–Zn oxides read 0.45 to 0.75, and no oxide of Hf or Zr could be checked. Other temperatures are nearly unchecked, and the cold values can be much lower still, as Si₃N₄'s was at 100 K.", "at_300_k_w_per_m_k": 0.602, "along_x_y_and_z_at_300_k_w_per_m_k": [0.534, 0.624, 0.648], "by_temperature_w_per_m_k": {"100 K": 0.31, "150 K": 0.419, "200 K": 0.5, "250 K": 0.559, "300 K": 0.602, "400 K": 0.657, "500 K": 0.688, "600 K": 0.708}}, "dielectric_response": {"method": "Perturbation theory in r²SCAN+rVV10 by our DFT code, on a shifted 2×2×2 mesh, with the ions' part from the harmonic modes at Γ. One soft mode can dominate that part in a cell.", "known_error": "These weren't themselves checked against measurements. In 356 oxide cells both constants were a median 2% above those of a method in VASP, whose static constant erred by about 25% against measured oxides. That one was 1.6 to 1.8 times too high for five of nine films with much La or Zr, and only 0.4 to 0.6 of the four highest measured constants, those of Nb₂O₅, SrTa₂O₆, LaLuO₃ and a bismuth borate.", "electronic_dielectric_constant": 4.56, "static_dielectric_constant": 24.0, "mean_born_charges_e": {"O": -2.55, "Pb": 3.42, "Ta": 6.0, "Ti": 5.08}}, "run_times": ["r²SCAN+rVV10 relaxation, perturbation theory with a field and Allen–Feldman sums in our DFT code (97 atoms): 575 s on 16 vCPUs (AMD EPYC)."]}